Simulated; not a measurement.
{"formula": "Cs2KInH6", "space_group": "Fm-3m", "property": "band gap", "method": {"name": "HSE06, without phonons or spin–orbit coupling, but for the values that name the coupling", "program": "dft", "known_error": "In our tests on 150 semiconductors to which it gave 1 to 4 eV, HSE06 missed the measured gap by 0.3 eV on average, and was up to about 1 eV too narrow in ionic ones."}, "structure": {"cell": {"a": 9.163}, "sites": [["Cs", "8c", 0.25, 0.25, 0.25], ["K", "4a", 0, 0, 0], ["In", "4b", 0.5, 0.5, 0.5], ["H", "24e", 0.2859, 0, 0]], "relaxed_in": "r²SCAN", "starting_structure": "a calculated one from the Alexandria database"}, "values": {"band_gap_eV": 3.0, "gap_type": "indirect", "valence_top_at": "W", "conduction_bottom_at": "Γ", "least_direct_gap_eV": 3.36, "least_direct_gap_at": "Γ", "band_gap_with_spin_orbit_eV": 3.0}, "ground_state": {"method": "r²SCAN", "program": "dft", "energy_above_hull_meV_per_atom": 0, "band_gap_eV": 2.51, "magnetic_order": "none"}, "notes_on_the_results": {"notes": ["Spin–orbit coupling doesn't change the gap in r²SCAN on this structure, and so is taken not to change HSE06's."]}, "run_times": {"this_property": ["HSE06 single point (10 atoms, 4×4×4 k-mesh): 9 s on 16 vCPUs (Intel Xeon).", "r²SCAN+SOC single point with band energies (10 atoms, 4×4×4 k-mesh, with a search for the band edges over many further k-points): 6 s on 16 vCPUs (Intel Xeon).", "Together these used 4.0 vCPU-minutes.", "Of these, the runs added for a study of the band edges with spin–orbit coupling (methods run: r²SCAN+SOC) used 96 vCPU-seconds.", "A calculation may also rest on runs that weren't added for it."]}}